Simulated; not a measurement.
{"formula": "CaCu3S3", "space_group": "R-3", "property": "plasma frequency and Fermi velocity", "method": {"name": "r²SCAN", "program": "The DFT code and BoltzTraP2 26.3.1", "known_error": "In our tests on 28 metals, its plasma frequencies missed the measured ones by 13% in the median and were mostly too high, most of all in the magnets Fe and FeSn, at 1.7 and 2.6 times the measured."}, "notes": ["BoltzTraP2 interpolated the bands from 138 irreducible k-points. The sums over the Fermi surface are at 300 K, without spin–orbit coupling. The plasma frequency is Drude's, unscreened. All electrons are taken to have one mean free path λ, which isn't calculated. Correlations that make electrons heavier are left out."], "values": {"plasma_frequency_eV": 2.38, "rms_fermi_velocity_1e5_m_per_s": 2.55, "resistivity_times_mean_free_path_1e-16_ohm_m2": 24.1, "lowest_plasma_frequency_eV": 1.47, "highest_plasma_frequency_eV": 2.72, "resistivity_times_mean_free_path_along_best_axis_1e-16_ohm_m2": 18.7, "resistivity_times_mean_free_path_along_worst_axis_1e-16_ohm_m2": 58.6}, "structure": {"cell": {"a": 6.604, "c": 19.872}, "sites": [["Ca", "6c", 0, 0, 0.1665], ["Cu", "18f", 0.0005, 0.3347, 0.2893], ["S", "18f", 0.0005, 0.3325, 0.7444]], "relaxed_in": "r²SCAN", "starting_structure": "a calculated one from the Alexandria database"}, "ground_state": {"method": "r²SCAN", "program": "dft", "energy_above_hull_meV_per_atom": 33, "magnetic_order": "none"}, "notes_on_the_results": {"notes": ["The plasma frequency is 2.72 eV in the ab plane and 1.47 along c, with a root mean square of 2.38. On their own k-mesh, these sums have 0.59 states per eV and atom at the Fermi level.", "The resistivity times λ is 18.7 × 10⁻¹⁶ Ω m² in the ab plane and 58.6 along c, with a harmonic mean of 24.1."]}, "run_times": {"this_property": ["r²SCAN single point with band energies, 3 runs (14 atoms, 200 k-points): from 11 s (bands at 56 k-points) to 36 s (bands at 320 k-points) on 16 vCPUs (AMD EPYC), summing to 63 s.", "BoltzTraP2, band interpolation and Boltzmann transport, 2 runs (14 atoms, 5 bands): 3 s (56 irreducible k-points) and 3 s (138 irreducible k-points) on 4 vCPUs (AMD EPYC).", "Together these used 17 vCPU-minutes."]}}